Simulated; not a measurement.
{"formula": "Mn(H2PO4)2·2H2O", "space_group": "P2_1/c", "property": "Bader charges", "method": {"name": "r²SCAN+U+rVV10 (U = 1.7 eV on Mn), with Bader's analysis of the density", "program": "our DFT code", "known_error": "In our tests on over 100 crystals, our DFT code's and VASP's mean charges of an element differed by 0.01 e in the median, and by about 0.3 e at most, in perchlorates, where our DFT code's match a calculation with all the electrons."}, "notes": ["Sites are numbered by element in the order of the structure's list, and are given only where an element's atoms differ by 0.05 e or more.", "A Bader charge is not an oxidation state: in a salt it's usually smaller, and in an alloy it also counts how the atoms share the space.", "Our own script averages the atoms' charges, and gives any maximum of the density on a bond between two like atoms of a non-metal or metalloid to those atoms.", "The remaining notes are on the crystal's structure and ground state.", "In our tests on oxides of divalent Mn or Ni, the gap in r²SCAN with a U was mostly too narrow, by up to 1.8 eV.", "r²SCAN+U+rVV10 can choose the wrong magnetic order, or give one to a crystal that really has none."], "structure": {"cell": {"a": 5.261, "b": 10.183, "c": 8.67, "beta": 124.43}, "sites": [["Mn", "2a", 0, 0, 0], ["H", "4e", 0.1205, 0.2235, 0.5096], ["H", "4e", 0.4485, 0.609, 0.0945], ["H", "4e", 0.3962, 0.0458, 0.7194], ["H", "4e", 0.3849, 0.5772, 0.3223], ["P", "4e", 0.0959, 0.7157, 0.8383], ["O", "4e", 0.0232, 0.169, 0.8571], ["O", "4e", 0.1394, 0.17, 0.614], ["O", "4e", 0.1371, 0.6368, 0.3637], ["O", "4e", 0.4076, 0.6424, 0.9741], ["O", "4e", 0.4917, 0.0363, 0.2198]], "relaxed_in": "r²SCAN+U+rVV10 (U = 1.7 eV on Mn)", "starting_structure": "a measured one from the Crystallography Open Database"}, "values": {"mean_charges_e": {"Mn": 1.63, "H": 0.66, "P": 3.88, "O": -1.47}, "charges_of_unlike_sites_e": {"O1": -1.55, "O2": -1.47, "O3": -1.55, "O4": -1.47, "O5": -1.29}, "mean_basin_volumes_Å3": {"Mn": 10.2, "H": 1.4, "P": 2.8, "O": 16.4}}, "ground_state": {"method": "r²SCAN+U+rVV10", "program": "our DFT code", "energy_above_hull_meV_per_atom": 0, "magnetic_order": "antiferromagnetic"}, "run_times": {"this_property": ["Our DFT code, r²SCAN+U+rVV10 single point with Bader charges (42 atoms, 108 k-points, spin-polarised): 68 s on 16 vCPUs (AMD EPYC)."]}}